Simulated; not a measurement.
{"formula": "Hf2MnPt9", "space_group": "P4/mmm", "property": "relaxed structure and formation energy", "method": {"name": "r²SCAN", "program": "our DFT code", "known_error": "On magnetic metals in our tests, it missed measured formation enthalpies by 0.08 eV per atom and volumes by 2% on average. Its competing phases and elements may have used any of our builds. Put on one zero, their energies agreed within 0.13 meV per atom in nine of ten, but about one magnetic run in fifty ended in another state."}, "notes": ["A learned potential took the relaxation's first steps, and DFT finished it. No distortion of lower symmetry was looked for, except any that an order of spins or orbitals brings, so the crystal may be unstable against one.", "The values with spin–orbit coupling rest on a further run, with no atom moved and the spins started along c. All the others leave it out. In our tests on six compounds, our DFT code and VASP differed by 0.01 eV per atom on average in the coupling's effect on the formation energy.", "The hull is built from a list of measured and predicted phases of these elements, in the same method. Most of those were relaxed by a learned potential and then loosely by DFT, which in a few left the potential's cell as it was.", "In our tests the cohesive energies of 22 transition metals missed by 0.4 eV per atom on average, and a compound carries its elements' errors in proportion.", "The states at the Fermi level are averaged over about 0.1 eV.", "A label such as Pt1 counts that element's sites, in the structure's order.", "The formation energy is relative to hcp Hf, antiferromagnetic δ-Mn (lower in r²SCAN than its usual form) and fcc Pt.", "Our list of phases has no other structure of this formula, so none was compared.", "r²SCAN can give a metal moments that are too large, or that the real one lacks, and can choose the wrong order."], "caution": "Some of these results are doubtful; see the notes after them.", "structure": {"cell": {"a": 3.984, "c": 11.896}, "sites": [["Hf", "2g", 0, 0, 0.3277], ["Mn", "1a", 0, 0, 0], ["Pt", "1c", 0.5, 0.5, 0], ["Pt", "2e", 0, 0.5, 0.5], ["Pt", "2h", 0.5, 0.5, 0.3323], ["Pt", "4i", 0, 0.5, 0.1643]], "relaxed_in": "r²SCAN", "before_relaxation": {"source": "a calculated one from the Alexandria database", "space_group": "P4/mmm", "cell": {"a": 4.005, "c": 11.987}, "sites": [["Hf", "2g", 0, 0, 0.3277], ["Mn", "1a", 0, 0, 0], ["Pt", "1c", 0.5, 0.5, 0], ["Pt", "2e", 0, 0.5, 0.5], ["Pt", "2h", 0.5, 0.5, 0.3322], ["Pt", "4i", 0, 0.5, 0.1641]]}}, "values": {"formation_energy_eV_per_atom": -0.948, "energy_above_hull_meV_per_atom": 0, "cohesive_energy_eV_per_atom": 6.54, "band_gap_eV": 0.0, "states_at_fermi_level_per_eV_per_atom": 0.53, "unenhanced_sommerfeld_coefficient_mJ_per_K2_per_mol_of_atoms": 1.25, "density_g_per_cm3": 19.07, "volume_Å3_per_atom": 15.73, "magnetic_order": "antiferromagnetic", "kind_of_order_is_decided_in_this_method": false, "net_moment_μB_per_formula_unit": 0.0, "formation_energy_with_spin_orbit_eV_per_atom": -0.921, "band_gap_with_spin_orbit_eV": 0.0, "states_at_fermi_level_with_spin_orbit_per_eV_per_atom": 0.51, "dimensions_of_bonding": 3, "is_polar": false, "nearest_neighbours_Å": {"Hf–Pt": 2.78, "Mn–Pt": 2.79, "Pt–Pt": 2.79}, "neighbours": {"Hf": "12 Pt (4 at 2.78, 4 at 2.82 and 4 at 2.86 Å) [cuboctahedron]", "Mn": "12 Pt (8 at 2.79 and 4 at 2.82 Å) [cuboctahedron]", "Pt1": "8 Pt at 2.79 Å and 4 Mn at 2.82 Å [cuboctahedron]", "Pt2": "8 Pt at 2.82 Å and 4 Hf at 2.86 Å [cuboctahedron]", "Pt3": "4 Hf at 2.82 Å and 8 Pt at 2.82 Å [cuboctahedron]", "Pt4": "2 Hf at 2.78 Å, 2 Mn at 2.79 Å and 8 Pt (2 at 2.79 and 6 at 2.82 Å) [cuboctahedron]"}, "shortest_distances_of_other_pairs_Å": {"Hf–Mn": 3.9, "Hf–Hf": 3.98, "Mn–Mn": 3.98}, "lowest_mixture_of_other_formulas": [{"formula": "Hf3MnPt12", "space_group": "P4/mmm", "share_of_atoms": 0.667, "formation_energy_eV_per_atom": -1.001, "structure_is_from": "Alexandria"}, {"formula": "HfMnPt6", "space_group": "P4/mmm", "share_of_atoms": 0.333, "formation_energy_eV_per_atom": -0.844, "structure_is_from": "Alexandria"}], "energy_above_that_mixture_meV_per_atom": 0}, "notes_on_the_results": {"notes": ["The relaxed crystal is itself among the listed phases, one from Alexandria.", "The magnetic order is undecided, since the lowest states are too close to rank with confidence."]}, "run_times": {"relaxation_and_ground_state": ["The learned potential PET-OMat, first guess at the structure, which DFT may not use (12 atoms): 9 s on 4 vCPUs (AMD EPYC).", "Our DFT code, r²SCAN single point, 2 runs (12 atoms, spin-polarised): 11 s (50 k-points) and 20 s (256 k-points, light settings) on 4 vCPUs (AMD EPYC).", "Our DFT code, r²SCAN single point, 9 runs (spin-polarised): from 9 s (24 atoms, 128 k-points, light settings) to 69 s (48 atoms, 64 k-points, light settings) on 16 vCPUs (AMD EPYC), summing to 4.6 min.", "Our DFT code, r²SCAN relaxation (12 atoms, 196 k-points, spin-polarised, 4 steps): 15 s on 16 vCPUs (AMD EPYC).", "Our DFT code, r²SCAN single point with band energies (24 atoms, 324 k-points, bands at 77 k-points, spin-polarised): 97 s on 16 vCPUs (AMD EPYC).", "Our DFT code, r²SCAN single point with density of states (24 atoms, 50 k-points, 400-point k-mesh for the density of states, spin-polarised): 29 s on 16 vCPUs (AMD EPYC).", "Our DFT code, r²SCAN+SOC single point with density of states (24 atoms, 50 k-points, 400-point k-mesh for the density of states): 2.1 min on 16 vCPUs (AMD EPYC).", "Together these used 2.4 vCPU-hours."]}}